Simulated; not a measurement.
{"formula": "LaPdP", "space_group": "P6_3/mmc", "property": "Seebeck coefficient against doping and temperature", "of": {"carriers": "electrons"}, "method": {"name": "Boltzmann equation at a constant relaxation time, on HSE06's bands with spin–orbit coupling, as our own script fitted them to its levels and r²SCAN's", "program": "The DFT code and BoltzTraP2 26.3.1", "known_error": "In our tests on five undoped semimetals at 300 K, it had the wrong sign in two, and missed the measured coefficients by 8 to 79 μV/K, while it gave another, Fe₂VAl, a false gap of about 1 eV. In later tests with the DFT code on ScAs and WSi₂, whose bands overlap by over 1 eV, it had the right signs, and missed their small coefficients by up to 7 μV/K. Our only test on a doped crystal whose bands overlap by over 0.1 eV in r²SCAN was Cu₃SbSe₄, which is really a semiconductor, and there it missed measured coefficients by up to 370 μV/K. Our checks add no k-points between the lines that a note describes, so a value can occasionally be off by several times what they show, above all where many bands cross near an edge, as in a supercell."}, "notes": ["Each mass is that of one parabolic band with as many electrons and the same conductivity or Seebeck coefficient. Those are of the electrons alone, and count the undoped crystal's own among them.", "The values without an axis are for grains of all orientations side by side.", "While one sign of carrier conducts, the coefficient depends on how the relaxation time changes with energy, and not on its length. The second set of values has scattering in proportion to the density of states, which in doped crystals missed measurements by more, nearly always falling short, and sometimes had the wrong sign. Among undoped semimetals it had the measured sign in CoSi, NbP, NbAs, TaAs and ScAs, but on r²SCAN's bands not in Fe₂VAl.", "Doping only moves the Fermi level in the static crystal's bands, which is crude at 10²¹ per cm³. Phonon drag and polarons are left out, and whether the crystal can be so doped or so heated isn't calculated."], "caution": "Some of these results are doubtful; see the notes after them.", "structure": {"cell": {"a": 4.277, "c": 8.005}, "sites": [["La", "2a", 0, 0, 0], ["Pd", "2c", "1/3", "2/3", 0.25], ["P", "2d", "1/3", "2/3", 0.75]], "relaxed_in": "r²SCAN", "starting_structure": "a calculated one from the Materials Project"}, "values": {"net_doping_per_cm3": [1e+18, 1e+19, 1e+20, 1e+21], "seebeck_coefficient_microvolt_per_K": {"300 K": [-7, -7, -8, -12], "600 K": [-9, -9, -12, -27], "900 K": [-6, -6, -10, -37]}, "seebeck_coefficient_with_scattering_by_density_of_states_microvolt_per_K": {"300 K": [28, 28, 27, 37], "600 K": [63, 63, 63, 65], "900 K": [76, 76, 78, 87]}, "seebeck_coefficient_by_axis_microvolt_per_K": {"a": {"300 K": [-7, -8, -9, -10], "600 K": [-8, -8, -10, -20], "900 K": [-1, -1, -4, -23]}, "c": {"300 K": [-4, -5, -6, -28], "600 K": [-18, -18, -24, -80], "900 K": [-46, -47, -56, -119]}}, "conductivity_over_relaxation_time_1e18_per_ohm_m_s": {"300 K": [57, 57, 58, 68], "600 K": [58, 58, 59, 68], "900 K": [62, 62, 62, 69]}, "conductivity_over_relaxation_time_by_axis_1e18_per_ohm_m_s": {"a": {"300 K": [76, 77, 78, 91], "600 K": [78, 78, 79, 89], "900 K": [82, 82, 82, 89]}, "c": {"300 K": [18, 18, 18, 22], "600 K": [19, 19, 19, 25], "900 K": [21, 21, 22, 30]}}, "undoped_seebeck_coefficient_microvolt_per_K": {"300 K": -7, "600 K": -9, "900 K": -6}, "undoped_seebeck_coefficient_with_scattering_by_density_of_states_microvolt_per_K": {"300 K": 28, "600 K": 63, "900 K": 76}, "undoped_seebeck_coefficient_by_axis_microvolt_per_K": {"a": {"300 K": -7, "600 K": -8, "900 K": -1}, "c": {"300 K": -4, "600 K": -18, "900 K": -46}}, "undoped_conductivity_over_relaxation_time_1e18_per_ohm_m_s": {"300 K": 57, "600 K": 58, "900 K": 62}, "undoped_conductivity_over_relaxation_time_by_axis_1e18_per_ohm_m_s": {"a": {"300 K": 76, "600 K": 78, "900 K": 82}, "c": {"300 K": 18, "600 K": 19, "900 K": 21}}, "undoped_carriers_of_each_sign_per_cm3": {"300 K": 3.5e+20, "600 K": 3.9e+20, "900 K": 4.5e+20}, "fermi_level_above_the_conduction_band_bottom_eV": {"300 K": [0.15, 0.15, 0.17, 0.28], "600 K": [0.13, 0.13, 0.15, 0.26], "900 K": [0.1, 0.1, 0.12, 0.22]}, "conductivity_mass_in_electron_masses": {"300 K": [0.54, 0.55, 0.57, 0.79], "600 K": [0.63, 0.63, 0.65, 0.86], "900 K": [0.77, 0.77, 0.79, 0.96]}, "seebeck_mass_in_electron_masses": {"300 K": [1.2, 1.2, 1.2, 1.3], "600 K": [1.3, 1.3, 1.3, 1.6], "900 K": [1.5, 1.5, 1.6, 1.9]}, "highest_power_factor_over_relaxation_time_1e10_W_per_m_K2_s": {"300 K": 0.96, "600 K": 4.9, "900 K": 9.3}, "doping_at_that_power_factor_per_cm3": {"300 K": 1e+21, "600 K": 1e+21, "900 K": 1e+21}, "seebeck_coefficient_at_that_power_factor_microvolt_per_K": {"300 K": -12, "600 K": -27, "900 K": -37}, "overlap_of_these_bands_eV": 0.63}, "ground_state": {"method": "r²SCAN", "program": "dft", "energy_above_hull_meV_per_atom": 0, "magnetic_order": "none"}, "notes_on_the_results": {"notes": ["The bands are r²SCAN's, corrected by a fit to HSE06's own levels at 40 k-points. Near the edges the fit misses a point that is left out of it by about 5 meV, on average.", "The bands have an overlap of 0.63 eV, against an overlap of 0.61 eV in r²SCAN with spin–orbit coupling. A narrow gap or an overlap can change much with the method, and these results with it. HSE06 places f bands only roughly, so these results would be unreliable if the narrow f bands of La lay near a band edge, which this calculation doesn't tell.", "Within 0.3 eV of their bottom, the conduction bands have minima at M (3 valleys). Valleys with a barrier of under 15 meV between them count as one. Where two bands cross, the interpolation can make the crossing look like a valley.", "The sums count the calculated bands' states within 1.2 eV of the band edges, with BoltzTraP2's limit on the Fermi function's argument (fd._FD_XMAX) set to 60. For the second set, our script finds the mean squared velocity at each energy in bins of 0.005 meV, on up to eight randomly shifted k-meshes.", "BoltzTraP2 interpolated the bands from 3,706 k-points that symmetry leaves distinct, and misses further points near the edges by about 1 meV. The crystal's lattice planes lie up to 8.0 Å apart, so each k-point near a band edge was put on a line of 20 across the zone, at right angles to those planes. As a check, the sums were repeated with lines of half as many, and with a Fourier series that is smoother from one line to the next, and on a coarser mesh of the interpolated bands, each time with other random shifts. That changes the given tables of Seebeck coefficients and conductivities by 4% or less, with a coefficient's size taken as at least 86 μV/K and at most 500.", "If the real crystal has a gap, even HSE06 may leave it too narrow or closed, since the structure was relaxed without one, which can move the bonds that set it.", "The undoped crystal's own electrons and holes change the coefficient by 10 μV/K or more up to 10²¹ per cm³ at 300 K, up to 10²¹ at 600 K and up to 10²¹ at 900 K, and the second set's often at heavier doping and lower temperature too. Those values hang on the overlap, and on giving electrons and holes the same relaxation time.", "The undoped values hang on the overlap, and the coefficient above all on the assumption that electrons and holes have the same relaxation time. At 300, 600 and 900 K the two sets disagree even in its sign, so the bands alone don't settle it.", "The highest power factor is sought among the dopings of 10¹⁷ to 10²¹ per cm³ that give the coefficient the carriers' own sign, and leave the Fermi level within 0.5 eV of the overlap. At 300, 600 and 900 K it is still rising at one of those limits. At 300, 600 and 900 K its coefficient is under 100 μV/K in size, so the carriers' own conduction of heat would leave a poor thermoelectric."]}, "run_times": {"this_property": ["r²SCAN+SOC single point with band energies, 28 runs (6 atoms, 500 k-points): from 10 s (bands at 7 k-points) to 57 s (bands at 168 k-points) on 16 vCPUs, summing to 14 min.", "Gaussian-process model of a hybrid's correction to the bands, 3 runs: 2 to 3 s each on 4 vCPUs, summing to 7 s.", "HSE06+SOC single point with band energies, 2 runs (6 atoms, 75 k-points, light settings): 3.9 min (bands at 12 k-points) and 7.1 min (bands at 18 k-points) on 16 vCPUs (AMD EPYC).", "BoltzTraP2, band interpolation and Boltzmann transport, 3 runs (6 atoms, 8 bands): from 3.0 min (3,151 irreducible k-points) to 4.9 min (3,706 irreducible k-points) on 16 vCPUs, summing to 12 min.", "BoltzTraP2, band interpolation and Boltzmann transport (6 atoms, 8 bands, 3,706 irreducible k-points): 2.6 min on 4 vCPUs (AMD EPYC).", "BoltzTraP2, band interpolation and search for valleys (6 atoms, 8 bands, 698 irreducible k-points): 56 s on 4 vCPUs (AMD EPYC).", "Together these used 10 vCPU-hours."]}}